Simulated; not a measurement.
{"property": "capture of carriers at a defect's level", "host": "germanium", "formula": "Ge", "space_group": "Fd-3m", "defect": "B on a site of Ge next to an interstitial F", "symbol": "B_Ge–F_i", "level": "(-1/-2)", "method": "Every value is calculated by DFT, and not measured, in a plane-wave PAW program. The cell has 216 sites, on the measured lattice (at 298 K, doi:10.1107/S0021889875010965). Each charge's start came from a search of many sites, shapes and spins in r²SCAN and HSE06, on an earlier build. HSE06 relaxed those starts. To find two states that a downhill path joins, one charge's structure is then given the other charge and relaxed. There is no spin–orbit coupling, dispersion term, vibrational entropy or narrowing of the gap by vibrations.", "no_result_in_HSE06": "When the lowest B_Ge–F_i(-1) was given an electron, it relaxed to a state 0.49 eV above the lowest B_Ge–F_i(-2). When the lowest B_Ge–F_i(-2) was given a hole, a carrier stayed spread over the cell as it relaxed. No two localised states with their level in the gap were obtained. So it has no curves, which doesn't show that the real defect lacks this level.", "run_times": ["HSE06 relaxation and search for lower electronic states in the DFT code, 4 runs (217 atoms): 52 to 132 s each on one H100."]}